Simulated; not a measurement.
{"formula": "Na5LiCo2(CO3)2(PO4)2", "space_group": "P1", "property": "refractive index and optical absorption", "method": {"name": "r²SCAN+U by independent particles, moved to HSE06's gap, without excitons, local fields, phonons or spin–orbit coupling", "program": "dft", "known_error": "We have no test on magnets, and in our tests on 54 other crystals with direct gaps over 1.2 eV, it missed the refractive index measured below the gap by 3% on average."}, "notes": ["In a magnet one shift for all transitions is crude, and those within an ion's own shell, which colour many such crystals, are missing.", "The onsets share the error of HSE06's gap. In our tests on 44 magnetic insulators of 3d metals, HSE06 missed the measured gap, mostly an edge of absorption, by 0.7 eV on average, and was usually too wide.", "The remaining notes are on the crystal's structure and ground state.", "In our tests on oxides, the gap in r²SCAN with a U missed measured ones by 0.5 eV on average, and was about as often too wide as too narrow.", "r²SCAN+U can choose the wrong magnetic order, or give one to a crystal that really has none."], "caution": "Some of these results are doubtful; see the notes after them.", "structure": {"cell": {"a": 5.077, "b": 6.563, "c": 8.8, "alpha": 91.33, "beta": 90.53, "gamma": 89.77}, "sites": [["Na", "1a", 0, 0, 0], ["Na", "1a", 0.0031, 0.5049, -0.0021], ["Na", "1a", 0.4974, -0.0003, 0.5212], ["Na", "1a", 0.5155, 0.7441, 0.1806], ["Na", "1a", 0.9913, 0.2665, 0.3446], ["Li", "1a", 0.5356, 0.477, 0.5524], ["Co", "1a", 0.5309, 0.2531, 0.9097], ["Co", "1a", 0.9658, 0.7483, 0.6126], ["C", "1a", 0.0245, 0.7485, 0.3223], ["C", "1a", 0.4856, 0.2615, 0.2052], ["P", "1a", 0.0454, 0.2537, 0.6732], ["P", "1a", 0.4482, 0.7467, 0.842], ["O", "1a", 0.0416, 0.7587, 0.1772], ["O", "1a", 0.1454, 0.7421, 0.8198], ["O", "1a", 0.2315, 0.7296, 0.4062], ["O", "1a", 0.2751, 0.2634, 0.1218], ["O", "1a", 0.348, 0.2788, 0.6945], ["O", "1a", 0.4741, 0.266, 0.3506], ["O", "1a", 0.5227, 0.9416, 0.9344], ["O", "1a", 0.5324, 0.5671, 0.9423], ["O", "1a", 0.577, 0.7361, 0.6849], ["O", "1a", 0.7096, 0.2544, 0.1365], ["O", "1a", 0.7971, 0.7558, 0.3863], ["O", "1a", 0.9166, 0.244, 0.8297], ["O", "1a", 0.9307, 0.4314, 0.5814], ["O", "1a", 0.9915, 0.0594, 0.576]], "relaxed_in": "r²SCAN+U (U = 2.3 eV on Co)", "starting_structure": "a calculated one from the Materials Project"}, "values": {"refractive_index_at_long_wavelengths": 1.6, "electronic_permittivity": 2.55, "refractive_index_at_589_nm": 1.61, "refractive_index_at_589_nm_by_polarisation": {"nearly perpendicular to the ac plane": 1.57, "at 5° from a": 1.62, "at 4° from c": 1.65}, "birefringence_at_long_wavelengths": 0.074, "birefringence_at_589_nm": 0.077, "abbe_number": 59, "onset_of_direct_absorption_at_1_per_μm_eV": 5.63, "onset_above_band_gap_eV": 0.89, "onset_of_direct_absorption_at_10_per_μm_eV": 6.5, "direct_absorption_at_589_nm_per_μm": 0, "efficiency_of_an_ideal_solar_cell_0.5_μm_thick_by_direct_absorption_percent": 0.0}, "ground_state": {"method": "r²SCAN+U", "program": "dft", "energy_above_hull_meV_per_atom": 12, "magnetic_order": "antiferromagnetic"}, "notes_on_the_results": {"notes": ["Every transition is moved up by 1.14 eV, which makes the least direct gap 4.74 eV, as in HSE06. That is also its band gap, to within 0.02 eV.", "The transition across r²SCAN+U's least direct gap is forbidden or nearly so: its Kane energy 2|p|²/m is under 0.01 eV. No transition at that point up to 3.0 eV higher has a mean Kane energy of 1 eV.", "Direct absorption that is under 1 per μm, but can still matter in a thick piece, begins at the least direct gap of 4.74 eV.", "Some polarisation reaches 1 per μm at 4.75 eV, but from 5.05 to 5.40 eV none does, and only at 5.83 eV do they all. The first polarisation lies at 21° from b and the last at 26° from b, 25° apart. In between, the strongest absorption falls back to 0.01 per μm, at 4.84 eV.", "Up to 12 eV, the mean ε₂, smoothed by 0.1 eV, has peaks of 0.72 at 6.9 eV and 2.9 at 9.1 eV.", "A weaker band lies below the main absorption, and the onset at 1 per μm may be either's."]}, "run_times": {"this_property": ["HSE06 single point with band energies (52 atoms, 12 k-points, bands at 8 k-points, spin-polarised): 4.2 min on 32 vCPUs (Intel Xeon).", "r²SCAN+U single point with independent-particle optics (52 atoms, 72 k-points, 339 bands, k·p interpolation between the k-points, spin-polarised): 11 min on 16 vCPUs (Intel Xeon).", "r²SCAN+U single point with independent-particle optics (52 atoms, 72 k-points, 1 k-point for the optics, 102 empty bands, spin-polarised): 3.7 min on 16 vCPUs (AMD EPYC).", "Together these used 6.3 vCPU-hours."]}}